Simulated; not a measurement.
{"formula": "La9Mg3Co2", "space_group": "P-3m1", "property": "electric field gradients and quadrupole couplings", "method": {"name": "r²SCAN", "program": "dft", "known_error": "In our tests on 74 crystals, none a known magnet or with a U, 83 quadrupole couplings lay typically 10% from the measured ones, but small ones can be far off, and in four salts with nearly degenerate d orbitals Fe's Mössbauer splittings were mostly 1.6 to 3 times too large."}, "notes": ["The gradients are for atoms at rest. Vzz is the tensor's principal value of largest size. A coupling is the size of eQVzz/h, for the isotope's tabulated quadrupole moment Q (Stone, IAEA, INDC(NDS)-0833, 2021). A site's number counts its element's sites in the structure's order.", "The gradients are those of the magnetic state, whose order, uneven filling of the orbitals or slight distortion can give a site a gradient or an asymmetry that the structure's symmetry forbids. Where it makes a site's atoms differ, the largest is given. An NQR line leaves out the hyperfine field of that order, which would split it.", "The remaining notes are on the crystal's structure and ground state.", "r²SCAN puts the magnetic metals Cr, Fe and Co too low in energy beside many of their compounds, so one that has been made can seem unstable, most of all where that element is among its competing phases."], "caution": "Some of these results are doubtful; see the notes after them.", "structure": {"cell": {"a": 7.561, "c": 9.235}, "sites": [["La", "3e", 0.5, 0, 0], ["La", "6i", 0.1645, 0.8355, 0.3333], ["Mg", "1a", 0, 0, 0], ["Mg", "2d", "1/3", "2/3", 0.6572], ["Co", "2d", "1/3", "2/3", 0.1721]], "relaxed_in": "r²SCAN", "starting_structure": "a calculated one from the Alexandria database"}, "values": {"sites": {"La1": {"Vzz_1e21_V_per_m2": 9.52, "asymmetry": 0.07, "isotope": "139La", "quadrupole_coupling_size_MHz": 47.4, "highest_NQR_line_MHz": 10.2}, "La2": {"Vzz_1e21_V_per_m2": 11.7, "asymmetry": 0.01, "isotope": "139La", "quadrupole_coupling_size_MHz": 58.3, "highest_NQR_line_MHz": 12.5}, "Mg1": {"Vzz_1e21_V_per_m2": -0.62, "asymmetry": 0.0, "isotope": "25Mg", "quadrupole_coupling_size_MHz": 2.99, "highest_NQR_line_MHz": 0.898}, "Mg2": {"Vzz_1e21_V_per_m2": 0.34, "asymmetry": 0.0, "isotope": "25Mg", "quadrupole_coupling_size_MHz": 1.64, "highest_NQR_line_MHz": 0.492}, "Co": {"Vzz_1e21_V_per_m2": -0.15, "asymmetry": 0.0, "Vzz_axis": "along c", "isotope": "59Co", "quadrupole_coupling_size_MHz": 1.52, "highest_NQR_line_MHz": 0.325}}}, "ground_state": {"method": "r²SCAN", "program": "dft", "energy_above_hull_meV_per_atom": 53, "magnetic_order": "ferromagnetic", "kind_of_order_is_decided_in_this_method": false}, "notes_on_the_results": {"notes": ["At Co, a coarser mesh of k-points changes the gradient by 12%.", "By Löwdin's projections, Co's d orbitals hold 7.97 electrons, and dxy + dx²−y² − (dxz + dyz)/2 − dz² is 0.00, with z along the axis of Vzz. These counts move charge from anions to cations, so they compare only between sites with like neighbours, and to about 0.03 electron. A positive imbalance makes Vzz more positive, but uneven p orbitals, which aren't counted, often outweigh it.", "At La1, La2, Mg1 and Mg2, a coarser mesh of k-points may change the gradient by up to a quarter, or by 0.04 × 10²¹ V/m² where it is small.", "The remaining notes are on the crystal's structure and ground state.", "The magnetic order is undecided, since the lowest states are too close to rank with confidence. DFT often gives a metal weak moments that the real one lacks, so this one's may not be real."]}, "run_times": {"this_property": ["r²SCAN single point with electric field gradients, 2 runs (14 atoms, spin-polarised): 59 s (243 k-points) and 1.8 min (525 k-points) on 16 vCPUs (AMD EPYC).", "r²SCAN single point (14 atoms, 243 k-points, spin-polarised): 93 s on 16 vCPUs (AMD EPYC).", "Together these used 69 vCPU-minutes."]}}